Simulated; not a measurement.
{"material": "amorphous SiO₂/largely crystalline HfO₂ with an oxide layer of 50% In and 50% Li", "family": "dipole layers between amorphous silica and largely crystalline hafnia", "design": {"dopant": "Li", "codopant": "In", "share": 50}, "added_cations_1e14_per_cm2": {"In": 3.63, "Li": 3.63}, "method": "Learned potentials made this structure. NEP89 quenched the two films, and PET-MAD relaxed them, and then, with every mass set to 25 u, melted the middle of the stack at 5000 K, held it at 3200 K for 4.5 ps, cooled it to 1400 K in 9 ps and then to 100 K, and relaxed it. r²SCAN at 500 eV (PAW, Γ point, dipole correction) then relaxed it for up to 12 steps, towards 0.12 eV/Å. Atoms tagged 0 stayed where the potentials put them, and those tagged 2 moved as one body. The undoped stacks' and crystalline oxides' values were calculated beforehand in the DFT code, with the same PAW files. A threshold shift is the vacuum step of a blank, which is the same stack with a layer of HfO₂, less this stack's.", "check_against_measurements": "This method missed its check: for six elements, differences between mean shifts were 0.32 V off, where 0.25 was allowed and predicting no change gives 0.44. That supports a large change's direction, and not its size. The other quantities are unchecked. No measured shift was compared for In. No measured shift was compared for Li.", "limits": "There is no silicon channel, gate metal or fixed charge, and the layer was put at the interface by hand. The potentials have no explicit long-range electrostatics. PET-MAD's energies favour large dipoles more than r²SCAN's do, so it probably exaggerates differences between layers. The slab's free faces can set its gap. The melt's height is fixed by an assumed volume for each oxide, which the added thickness mostly repeats.", "note": "This is one small glass. Its step scatters from glass to glass by 0.6 to 1.2 V, depending on the layer, so only the mean of many is a prediction. A state's shares are as the DFT code divides it among the atoms, and another division would give other shares.", "zero_of_the_shifts": "The blank only adds HfO₂ to HfO₂, which should shift nothing, yet its vacuum step lies 0.26 ± 0.05 V from that of the stack with no layer, for an unknown cause. So the zero of these shifts is unsure by about that much, and those from the blank were mostly more negative than the measured ones.", "threshold_shift_of_all_cells_V": {"mean": -0.662, "standard_error": 0.074, "cells": 127, "mean_from_the_stack_with_no_layer": -0.394}, "r2SCAN": {"vacuum_step_hafnia_less_silica_eV": -1.158, "slab_gap_eV": 3.52, "highest_filled_state_shares": {"Si": 0.0, "O": 0.95, "Hf": 0.03, "In": 0.01, "Li": 0.0}, "lowest_empty_state_shares": {"Si": 0.07, "O": 0.53, "Hf": 0.04, "In": 0.35, "Li": 0.01}, "threshold_shift_V": -0.675, "largest_force_left_eV_per_angstrom": 0.475, "dopants": {"In": {"effective_coordination_number": 5.03, "oxygen_bond_angstrom": 2.165, "share_of_its_oxygens_on_Si": 0.61, "share_of_its_oxygens_on_Hf": 0.5}, "Li": {"effective_coordination_number": 3.21, "oxygen_bond_angstrom": 1.929, "share_of_its_oxygens_on_Si": 0.7, "share_of_its_oxygens_on_Hf": 0.6}}, "Si_O_Si_bridges": 40, "oxygens_on_one_Si": 16, "O_O_bonds": 0}, "structure_from_the_learned_potentials": {"cell_angstrom": [10.5, 10.5, 28.0], "elements": "Si O O O O Si O Si O O O O O O O O Si O O O O Si Si O Si Si Si Si O O O O O O O O O Si O O O Si Si O O O Si O Si Si Si Si O O Si O O O O O O O Si Si O O Si Si O Si O O Hf O O O Hf O O Hf O Hf Hf Hf O O O Hf Hf Hf O O O O O O O O O O O Hf O Hf Hf O O O Hf Hf O Hf O Hf O O O O O Hf Hf O O O O O Hf O O O O Hf Hf O Hf O O O O O O O Hf Hf O In O In Li O O Li O Li Li In O O O In", "tags": "1111100110011010000000000111011101111111110010011001101101101011000000012121111111212112121212121221222211211111112122222122211122122111222212221111111111111111", "positions_angstrom": [[2.56, 9.602, 10.793], [5.085, 4.435, 11.112], [8.257, 2.928, 14.374], [3.956, 6.222, 9.72], [4.062, 10.2, 10.394], [8.188, 0.898, 6.714], [1.486, 5.811, 5.066], [5.159, 8.902, 14.686], [2.737, 6.566, 12.129], [5.612, 6.841, 7.062], [10.018, 4.666, 8.325], [10.052, 3.906, 10.817], [9.645, 4.909, 13.195], [2.063, 1.444, 7.685], [8.782, 8.956, 10.355], [3.98, 1.221, 5.737], [5.26, 0.381, 6.308], [0.76, 6.857, 7.381], [5.217, 0.581, 7.908], [10.128, 4.132, 5.818], [8.543, 2.496, 7.041], [6.962, 6.324, 7.86], [1.515, 7.2, 5.975], [6.756, 0.891, 5.902], [4.861, 9.972, 9.016], [2.589, 6.614, 10.493], [10.451, 2.347, 10.968], [9.334, 1.779, 13.7], [9.312, 0.175, 5.74], [3.664, 9.348, 15.2], [7.626, 4.184, 11.626], [5.918, 2.12, 12.298], [3.102, 7.544, 6.188], [2.517, 9.665, 12.373], [5.074, 7.371, 14.112], [5.484, 9.936, 13.406], [6.306, 9.483, 9.67], [1.777, 2.576, 13.34], [1.6, 0.013, 9.912], [10.451, 1.691, 9.443], [6.464, 5.56, 9.184], [6.155, 3.674, 12.042], [1.259, 4.335, 5.779], [4.125, 8.691, 8.323], [1.462, 5.728, 9.715], [7.865, 5.227, 6.995], [2.407, 1.551, 6.055], [9.014, 6.429, 11.171], [9.106, 4.875, 11.694], [0.943, 5.465, 8.202], [9.067, 4.085, 7.074], [7.79, 9.142, 9.055], [5.866, 7.004, 11.388], [0.387, 9.993, 7.604], [9.047, 7.981, 11.658], [8.98, 0.256, 14.157], [1.448, 0.438, 5.359], [9.339, 1.728, 12.049], [5.881, 4.418, 13.54], [7.754, 7.709, 8.293], [1.374, 2.222, 11.778], [8.077, 10.421, 8.06], [5.398, 5.887, 10.371], [6.759, 3.643, 14.793], [0.643, 8.482, 5.422], [5.111, 9.277, 5.983], [0.287, 9.986, 5.981], [4.492, 8.036, 6.866], [2.027, 2.975, 5.321], [0.948, 0.635, 8.606], [1.867, 4.512, 7.282], [3.572, 6.106, 19.125], [8.367, 9.649, 21.396], [8.713, 2.666, 19.257], [4.486, 9.642, 22.882], [5.777, 2.497, 15.303], [9.87, 0.921, 18.514], [0.627, 2.765, 18.529], [6.419, 9.219, 15.682], [9.663, 4.889, 15.17], [6.05, 7.501, 17.801], [4.349, 8.011, 18.765], [0.532, 0.887, 22.493], [1.969, 9.825, 16.769], [7.252, 0.9, 21.113], [0.902, 9.082, 15.148], [0.631, 6.198, 18.318], [5.784, 0.895, 22.507], [7.454, 6.045, 17.447], [3.124, 6.133, 21.402], [8.618, 7.933, 17.256], [1.678, 9.635, 22.92], [6.295, 4.868, 18.361], [4.487, 6.136, 22.884], [0.922, 4.508, 16.087], [1.679, 6.132, 22.921], [7.265, 4.997, 15.541], [6.932, 6.148, 22.934], [1.682, 2.634, 22.92], [10.398, 8.315, 12.567], [4.537, 4.392, 20.919], [0.535, 7.885, 22.498], [4.533, 0.89, 20.921], [0.534, 4.385, 22.496], [4.338, 0.944, 18.798], [5.59, 2.391, 18.402], [4.49, 2.644, 22.876], [8.989, 4.58, 17.151], [9.591, 8.693, 14.362], [9.919, 7.889, 18.81], [3.24, 2.622, 19.361], [7.258, 9.477, 17.517], [2.846, 7.939, 17.356], [9.975, 4.322, 18.835], [9.78, 0.899, 20.909], [3.235, 9.656, 19.312], [9.784, 7.894, 20.914], [4.537, 7.884, 20.924], [9.737, 9.648, 22.867], [5.783, 4.395, 22.509], [8.37, 6.148, 21.402], [7.986, 8.347, 12.879], [7.255, 7.896, 21.116], [6.932, 2.646, 22.929], [6.929, 9.646, 22.926], [8.63, 9.57, 19.281], [4.543, 4.132, 18.787], [5.645, 9.875, 18.58], [2.006, 0.885, 21.105], [9.738, 6.143, 22.875], [8.28, 0.719, 17.338], [8.368, 2.649, 21.398], [3.123, 9.636, 21.403], [8.616, 6.158, 19.246], [2.206, 5.983, 16.972], [0.616, 0.926, 16.801], [9.781, 4.397, 20.913], [2.01, 7.884, 21.112], [7.254, 4.402, 21.118], [2.006, 4.384, 21.107], [2.711, 1.51, 14.144], [9.74, 2.645, 22.869], [5.785, 7.892, 22.511], [3.122, 2.636, 21.398], [2.54, 3.966, 13.463], [2.34, 8.229, 13.78], [2.534, 6.51, 15.016], [3.818, 5.545, 13.626], [5.532, 8.872, 11.553], [0.57, 9.44, 18.275], [3.208, 0.931, 17.104], [6.605, 6.947, 13.061], [2.231, 8.148, 10.194], [7.339, 2.448, 17.945], [7.347, 10.216, 13.161], [4.72, 1.348, 13.852], [0.279, 2.454, 14.149], [3.315, 4.294, 17.134], [9.57, 6.838, 15.102], [1.884, 2.638, 16.821]]}, "structure_after_r2SCAN": {"cell_angstrom": [10.5, 10.5, 28.0], "elements": "Si O O O O Si O Si O O O O O O O O Si O O O O Si Si O Si Si Si Si O O O O O O O O O Si O O O Si Si O O O Si O Si Si Si Si O O Si O O O O O O O Si Si O O Si Si O Si O O Hf O O O Hf O O Hf O Hf Hf Hf O O O Hf Hf Hf O O O O O O O O O O O Hf O Hf Hf O O O Hf Hf O Hf O Hf O O O O O Hf Hf O O O O O Hf O O O O Hf Hf O Hf O O O O O O O Hf Hf O In O In Li O O Li O Li Li In O O O In", "tags": "1111100110011010000000000111011101111111110010011001101101101011000000012121111111212112121212121221222211211111112122222122211122122111222212221111111111111111", "positions_angstrom": [[2.552, 9.644, 10.74], [4.832, 4.231, 10.797], [8.073, 2.528, 14.135], [3.948, 6.262, 9.544], [3.987, 10.317, 10.304], [8.188, 0.898, 6.714], [1.486, 5.811, 5.066], [5.124, 8.573, 14.318], [2.806, 6.507, 11.976], [5.612, 6.841, 7.062], [10.018, 4.666, 8.325], [9.939, 3.796, 10.795], [8.86, 4.736, 13.011], [2.063, 1.444, 7.685], [8.746, 8.845, 10.39], [3.98, 1.221, 5.737], [5.26, 0.381, 6.308], [0.76, 6.857, 7.381], [5.217, 0.581, 7.908], [10.128, 4.132, 5.818], [8.543, 2.496, 7.041], [6.962, 6.324, 7.86], [1.515, 7.2, 5.975], [6.756, 0.891, 5.902], [4.861, 9.972, 9.016], [2.612, 6.631, 10.368], [10.314, 2.229, 10.826], [9.194, 1.456, 13.466], [9.312, 0.175, 5.74], [3.654, 9.114, 14.796], [7.368, 3.805, 11.083], [5.525, 1.798, 11.785], [3.102, 7.544, 6.188], [2.541, 9.693, 12.329], [5.166, 6.969, 14.06], [5.409, 9.488, 12.944], [6.291, 9.431, 9.668], [1.629, 2.521, 13.096], [1.476, -0.002, 9.947], [10.363, 1.677, 9.286], [6.434, 5.484, 9.106], [5.902, 3.331, 11.618], [1.259, 4.335, 5.779], [4.125, 8.691, 8.323], [1.443, 5.732, 9.706], [7.865, 5.227, 6.995], [2.407, 1.551, 6.055], [8.827, 6.234, 10.922], [8.734, 4.666, 11.432], [0.943, 5.465, 8.202], [9.067, 4.085, 7.074], [7.801, 9.134, 9.066], [5.812, 6.658, 11.399], [0.387, 9.993, 7.604], [9.052, 7.72, 11.588], [9.014, -0.056, 13.965], [1.448, 0.438, 5.359], [9.232, 1.484, 11.827], [5.77, 4.025, 13.153], [7.754, 7.709, 8.293], [1.262, 2.078, 11.578], [8.077, 10.421, 8.06], [5.305, 5.71, 10.24], [6.502, 3.16, 14.431], [0.643, 8.482, 5.422], [5.111, 9.277, 5.983], [0.287, 9.986, 5.981], [4.492, 8.036, 6.866], [2.027, 2.975, 5.321], [0.948, 0.635, 8.606], [1.867, 4.512, 7.282], [3.605, 5.81, 18.524], [8.429, 9.364, 20.786], [8.814, 2.409, 18.7], [4.548, 9.357, 22.272], [5.557, 1.912, 14.724], [9.982, 0.692, 18.022], [0.742, 2.446, 18.075], [6.44, 9.11, 15.171], [9.726, 4.318, 14.808], [6.199, 7.308, 17.183], [4.505, 7.753, 18.206], [0.594, 0.602, 21.883], [2.105, 9.532, 16.475], [7.314, 0.615, 20.503], [0.876, 8.688, 14.991], [0.692, 5.979, 17.861], [5.846, 0.61, 21.897], [7.382, 5.693, 16.927], [3.186, 5.848, 20.792], [8.818, 7.983, 16.451], [1.739, 9.35, 22.311], [6.338, 4.784, 18.162], [4.548, 5.851, 22.274], [0.905, 4.136, 15.963], [1.741, 5.847, 22.311], [6.721, 4.452, 15.396], [6.994, 5.863, 22.325], [1.743, 2.348, 22.31], [10.446, 7.906, 12.46], [4.598, 4.107, 20.309], [0.596, 7.6, 21.888], [4.594, 0.605, 20.311], [0.595, 4.1, 21.886], [4.531, 0.704, 18.212], [5.729, 2.195, 17.747], [4.551, 2.359, 22.266], [8.866, 4.089, 16.619], [9.522, 8.205, 14.435], [9.958, 7.647, 18.21], [3.352, 2.336, 18.75], [7.348, 9.354, 16.972], [2.993, 7.639, 16.88], [10.109, 4.035, 18.186], [9.841, 0.614, 20.299], [3.324, 9.407, 18.662], [9.846, 7.608, 20.304], [4.598, 7.599, 20.314], [9.798, 9.363, 22.257], [5.845, 4.11, 21.899], [8.432, 5.863, 20.792], [8.036, 7.967, 12.88], [7.316, 7.611, 20.506], [6.994, 2.361, 22.319], [6.991, 9.361, 22.316], [8.63, 9.244, 18.693], [4.615, 3.858, 18.195], [5.768, 9.59, 18.126], [2.068, 0.6, 20.495], [9.8, 5.858, 22.265], [8.37, 0.557, 16.835], [8.43, 2.364, 20.788], [3.184, 9.351, 20.794], [8.687, 5.941, 18.569], [2.304, 5.714, 16.601], [0.744, 0.62, 16.371], [9.843, 4.112, 20.303], [2.072, 7.598, 20.502], [7.316, 4.117, 20.508], [2.068, 4.099, 20.497], [2.546, 1.521, 13.984], [9.802, 2.36, 22.259], [5.847, 7.607, 21.901], [3.184, 2.351, 20.788], [2.274, 3.964, 13.166], [2.087, 7.975, 13.415], [2.451, 6.267, 14.693], [3.837, 5.334, 13.408], [5.796, 8.514, 11.394], [0.668, 9.2, 17.953], [3.366, 0.638, 16.584], [6.711, 6.465, 13.016], [2.253, 8.177, 10.159], [7.542, 2.306, 17.334], [7.252, 9.79, 13.456], [4.406, 0.807, 13.317], [0.069, 2.423, 13.868], [3.47, 4.036, 16.51], [9.674, 6.257, 14.914], [2.062, 2.307, 16.292]]}, "run_times": ["melt and quench of 2 cells with the learned potential PET-MAD, 64 runs (160 atoms): 4,083 to 8,524 s each on 4 vCPUs (AMD EPYC).", "r²SCAN relaxation, 127 runs (160 atoms): 105 to 904 s each on 16 vCPUs (AMD EPYC, Intel Xeon).", "HSE06 single point, 4 runs (160 atoms): 442 to 1,433 s each on 16 vCPUs (AMD EPYC, Intel Xeon)."]}